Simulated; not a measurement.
{"formula": "Ti6CoSb2", "space_group": "P-62m", "property": "magnetic ground state among collinear orders", "method": {"name": "r²SCAN", "program": "dft", "known_error": "On metals of V to Ni other than oxides and halides in our tests, it told rightly whether a magnet has a net moment or is an antiferromagnet in 82 of 96, made strong magnets' net moments 14% too large on average, and gave moments to 13 of 22 that have no magnetic order. Its competing phases and elements may have used any of our builds. Put on one zero, their energies agreed within 0.13 meV per atom in nine of ten, but about one magnetic run in fifty ended in another state."}, "notes": ["The moments are spins alone, and a site's is that within a sphere whose radius is about 0.4 of its atom's shortest bond.", "A label such as Ti1 counts that element's sites, in the structure's order.", "The values with spin–orbit coupling rest on a further run, with no atom moved and the spins started along c. All the others leave it out.", "r²SCAN puts the magnetic metals Cr, Fe and Co too low in energy beside many of their compounds, so one that has been made can seem unstable, most of all where that element is among its competing phases.", "Plain r²SCAN's moments in the antiferromagnetic metals that we tested were about right where the measured ones are large, but 1 to 2 μB too high where those are about 2 μB or less. Plain r²SCAN also gives moments, small or large, to many metals that have no magnetic order."], "caution": "Some of these results are doubtful; see the notes after them.", "structure": {"cell": {"a": 7.273, "c": 3.412}, "sites": [["Ti", "3f", 0.391, 0, 0], ["Ti", "3g", 0.7633, 0, 0.5], ["Co", "1a", 0, 0, 0], ["Sb", "2d", "1/3", "2/3", 0.5]], "relaxed_in": "r²SCAN", "starting_structure": "a calculated one from the Open Quantum Materials Database"}, "values": {"magnetic_order": "antiferromagnetic", "kind_of_order_is_decided_in_this_method": true, "net_moment_μB_per_formula_unit": 0.0, "site_moments_μB": {"Ti1": [0.51, -0.51, 0.43, -0.43], "Co": [0.39, -0.39]}, "with_spin_orbit": {"sizes_of_spin_moments_μB": {"Ti": {"from": 0.0, "to": 0.52}, "Co": 0.39}}, "without_it_on_the_same_k_points": {"sizes_of_spin_moments_μB": {"Ti": {"from": 0.0, "to": 0.52}, "Co": 0.39}}, "list_of_orders": [{"order": "the ground state's order (spins opposed in all of the Ti1–Ti1 pairs at 3.39 Å and 2/3 at 3.89 Å)", "energy_meV_per_magnetic_atom": -6.2}, {"order": "no moments", "energy_meV_per_magnetic_atom": 0}]}, "ground_state": {"method": "r²SCAN", "program": "dft", "energy_above_hull_meV_per_atom": 15}, "notes_on_the_results": {"notes": ["By their coarse meshes of k-points, the list's energies can be several meV off.", "Spins are parallel out to 2.84 Å, and opposed in all of the Co–Co pairs at 3.41 Å and in all of the Ti1–Ti1 pairs at 3.41 Å. DFT often gives a metal weak moments that the real one lacks, so this one's may not be real.", "This is the lowest state found from six collinear starts. The list's distances and energies, per magnetic atom, are from rougher runs with fewer k-points, on the structure relaxed from parallel spins. With the two compared states relaxed and with the full k-points, this state lies 7.8 meV per magnetic atom below the state without moments. The atoms that count as magnetic here are half of the Ti and all of the Co."]}}